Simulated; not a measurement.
{"formula": "MnAl6", "space_group": "Cmcm", "property": "electron–phonon coupling and superconductivity", "method": {"name": "An attempt at harmonic phonons and their coupling to the electrons by linear response in r²SCAN, without spin–orbit coupling, and then at the isotropic Eliashberg equations, with an assumed μ* of 0.13, the conventional value (arXiv:cond-mat/9604124), which we take at the phonons' root mean square energy", "program": "dft", "known_error": "In our tests on 39 superconductors it gave 0.3 to 5.5 times the measured transition temperature, and typically 1.3 times, on 20 its λ was typically 1.5 times the value inferred from experiment, and a few metals that hardly superconduct, or don't, got transitions of up to 12 K."}, "notes": ["The remaining notes are on the crystal's structure and ground state.", "r²SCAN can give a metal moments that are too large, or that the real one lacks, and can choose the wrong order."], "caution": "Some of these results are doubtful; see the notes after them.", "values": {"electron_phonon_coupling_lambda": null, "superconducting_temperature_K": null}, "structure": {"cell": {"a": 7.502, "b": 6.427, "c": 8.816}, "sites": [["Mn", "4c", 0, 0.0382, 0.25], ["Al", "8e", 0.1748, 0, 0], ["Al", "8f", 0, 0.3582, 0.1001], ["Al", "8g", 0.1834, 0.711, 0.25]], "relaxed_in": "r²SCAN", "starting_structure": "a calculated one from the Materials Project"}, "ground_state": {"method": "r²SCAN", "program": "dft", "energy_above_hull_meV_per_atom": 16, "magnetic_order": "antiferromagnetic"}, "notes_on_the_results": {"notes": ["No value is given. The ground state has moments, which a run in PBEsol didn't keep, and this calculation is of the crystal without them.", "The run's numbers follow all the same. They may be far off.", "The DFT code relaxed the crystal again in r²SCAN, where its volume is 1.6% smaller. Linear response gave its harmonic phonons and their coupling to the electrons, on a mesh that stands for a supercell 11 Å wide. The electrons' smearing of 0.4 eV, with which the phonons were calculated, can hide a weak charge-density wave. For the sums over the Fermi surface, the phonons and their coupling were interpolated onto a much denser mesh.", "Coupling: λ = 0.29, with 0.28 states per eV per atom at r²SCAN's Fermi level. The phonons that couple have a logarithmic mean of 28.0 meV and a root mean square of 31.8 meV, so λ⟨ω²⟩ = 295 meV². That product goes inversely as the mass of the atoms that move, so it weighs light atoms most, and compares the strength of scattering only between crystals of like masses. The highest phonon is 58.2 meV.", "Phonons under 31.2 meV give half of λ. By wavevector, the 43% of the zone that couples most strongly gives half. The three lowest of the 42 branches give 9%. By the atoms that move, Mn gives 0.05 and Al gives 0.24.", "Transition: the isotropic Eliashberg equations give none down to 0.1 K with an assumed repulsion of μ* = 0.13, and 0.11 K with 0.10.", "The coupling makes the electrons 1 + λ = 1.29 times as heavy, and with that their heat capacity over the temperature is γ = 6.03 mJ/(mol K²) per formula unit. The bands alone give a plasma energy of E = 3.0 eV and a Fermi speed of v = 0.43 × 10⁶ m/s, in the mean over directions. With no isotropic transition, no gap, penetration depth or coherence length is given.", "With an eighth of the points on the mesh for the Fermi surface, λ comes out 5% higher. The density of states on the mesh for the Fermi surface is 3% above the converged one, so λ is probably about as much too high. The figure that is given for the states at the Fermi level is the converged one, and not the mesh's. The phonons' own mesh wasn't refined. At q = (0, 0, 0.5), q = (0.5, 0.5, 0) and q = (1, 0, 0.5) in the reciprocal axes of the cell that is given, where a distortion would double the primitive cell, the phonons are merely interpolated, so an instability there could be missed."]}, "run_times": {"this_property": ["r²SCAN single point (14 atoms, 48 k-points): 7 s on 4 vCPUs (AMD EPYC).", "r²SCAN single point (14 atoms, 500 k-points): 8 s on 16 vCPUs (AMD EPYC).", "r²SCAN relaxation (14 atoms, 192 k-points, 6 steps): 10 s on 16 vCPUs (AMD EPYC).", "r²SCAN DFPT electron–phonon coupling with its ground state, Boltzmann resistivity and Eliashberg equations (14 atoms, 216 k-points, 8-point q-mesh, 4,096-point fine k- and q-mesh): 73 min on 60 vCPUs (Intel Xeon).", "Together these used 73 vCPU-hours."]}}